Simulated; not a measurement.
{"formula": "KThSb2Se6", "space_group": "P2_1/c", "property": "electric field gradients and quadrupole couplings", "method": {"name": "r²SCAN+rVV10", "program": "dft", "known_error": "In our tests on 74 crystals, 83 quadrupole couplings of various elements lay typically 10% from the measured ones, and within 25% four times in five, though small ones can be far off."}, "notes": ["The gradients are for atoms at rest. Vzz is the tensor's principal value of largest size. A coupling is the size of eQVzz/h, for the isotope's tabulated quadrupole moment Q (Stone, IAEA, INDC(NDS)-0833, 2021). A site's number counts its element's sites in the structure's order.", "Spin–orbit coupling is left out, which can move the gradients at and beside Th and Sb. In our tests it moved some heavy elements' by next to nothing, and Bi's in Bi₂Se₃ by over half.", "We haven't compared a gradient at Th with measurement, so the known error doesn't cover it.", "The remaining notes are on the crystal's structure and ground state.", "Without spin–orbit coupling, a narrow gap in r²SCAN+rVV10 of a compound of Sb, Te, Hg or Tl can be too wide as well as too narrow."], "caution": "Some of these results are doubtful; see the notes after them.", "structure": {"cell": {"a": 4.276, "b": 15.122, "c": 17.005, "beta": 92.5}, "sites": [["K", "4e", 0.2363, 0.2135, 0.327], ["Th", "4e", 0.1993, 0.129, 0.5914], ["Sb", "4e", 0.2252, 0.6259, 0.4744], ["Sb", "4e", 0.2504, 0.5247, 0.7026], ["Se", "4e", 0.1636, 0.5319, 0.1988], ["Se", "4e", 0.18, 0.0831, 0.9079], ["Se", "4e", 0.2287, 0.1708, 0.1274], ["Se", "4e", 0.2877, 0.6725, 0.7873], ["Se", "4e", 0.2881, 0.7067, 0.0171], ["Se", "4e", 0.32, 0.014, 0.4409]], "relaxed_in": "r²SCAN+rVV10", "starting_structure": "a calculated one from the Materials Project"}, "values": {"sites": {"K": {"Vzz_1e21_V_per_m2": 1.07, "asymmetry": 0.31, "isotope": "39K", "quadrupole_coupling_size_MHz": 1.55, "highest_NQR_line_MHz": 0.79}, "Th": {"Vzz_1e21_V_per_m2": -10.6, "asymmetry": 0.65, "isotope": "229Th", "quadrupole_coupling_size_MHz": 796, "highest_NQR_line_MHz": 223}, "Sb1": {"Vzz_1e21_V_per_m2": -11.5, "asymmetry": 0.55, "Vzz_axis": "at 40° to its shortest bond (to Se)", "isotope": "121Sb", "quadrupole_coupling_size_MHz": 151, "highest_NQR_line_MHz": 42.9}, "Sb2": {"Vzz_1e21_V_per_m2": -13.0, "asymmetry": 0.28, "Vzz_axis": "at 29° to its shortest bond (to Se)", "isotope": "121Sb", "quadrupole_coupling_size_MHz": 170, "highest_NQR_line_MHz": 50.2}, "Se1": {"Vzz_1e21_V_per_m2": 20.9, "asymmetry": 0.98}, "Se2": {"Vzz_1e21_V_per_m2": -22.2, "asymmetry": 0.44}, "Se3": {"Vzz_1e21_V_per_m2": 21.9, "asymmetry": 0.13}, "Se4": {"Vzz_1e21_V_per_m2": 21.6, "asymmetry": 0.02}, "Se5": {"Vzz_1e21_V_per_m2": 22.3, "asymmetry": 0.17}, "Se6": {"Vzz_1e21_V_per_m2": 46.6, "asymmetry": 0.28}}}, "ground_state": {"method": "r²SCAN+rVV10", "program": "dft", "energy_above_hull_meV_per_atom": 0, "magnetic_order": "none"}, "notes_on_the_results": {"notes": ["By Löwdin's projections, Sb1's p orbital along the axis of Vzz holds 0.89 electrons, and the two across it 0.80 each on average; Sb2's p orbital along the axis of Vzz holds 0.91 electrons, and the two across it 0.80 each on average. These counts move charge from anions to cations, so they compare only between sites with like neighbours, and to about 0.03 electron. In our tests an imbalance of under 0.2 electron followed the gradient poorly.", "Where the asymmetry is near 1, Vzz's sign and axis say little."]}, "run_times": {"this_property": ["r²SCAN+rVV10 single point with electric field gradients (40 atoms, 40 k-points): 1.7 min on 16 vCPUs (Intel Xeon).", "r²SCAN+rVV10 single point (40 atoms, 40 k-points): 2.3 min on 16 vCPUs (Intel Xeon).", "Together these used 65 vCPU-minutes."]}}